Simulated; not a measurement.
{"formula": "Na2Mn2O3", "space_group": "P4_32_12", "property": "magnetocrystalline anisotropy and orbital moments", "method": {"name": "r²SCAN with spin–orbit coupling, in the projected form, by second variation, without the spins' canting", "program": "dft", "known_error": "On insulators with first-row d³ or high-spin d⁵ ions in our tests, it missed the measured anisotropy by up to 0.35 meV per magnetic atom. On eight of those in the DFT code, second variation missed by up to 0.13 meV, which was half of that crystal's measured value, and gave the wrong sign for one with a tiny anisotropy. r²SCAN has no unique form for spins that can tilt. On 60 random magnets with small cells, in the DFT code but with older PAW data and coarser k-meshes, the spin–orbit part in its multicollinear form, which we trust less, differed from the projected form's by a median of 21%, and had the other sign for 6."}, "notes": ["These values belong to the calculated collinear order, which may well not be the real one, and another order would have others.", "The anisotropy is for 0 K, and includes the dipolar energy.", "An element's sites are numbered as they come in the structure.", "The remaining notes are on the crystal's structure and ground state.", "In our tests on oxides of divalent Mn or Ni, the gap in r²SCAN with a U was mostly too narrow, by up to 1.8 eV.", "r²SCAN+U can choose the wrong magnetic order, or give one to a crystal that really has none."], "caution": "Some of these results are doubtful; see the notes after them.", "values": {"anisotropy_constant_MJ_per_m3": -0.33, "anisotropy_energy_meV_per_magnetic_atom": -0.097, "easy_plane_at_right_angles_to": "c", "direction_is_clear_of_the_known_error": false}, "structure": {"cell": {"a": 6.384, "c": 9.256}, "sites": [["Na", "8b", 0.0208, 0.2373, 0.3637], ["Mn", "8b", 0.0402, 0.2582, 0.8862], ["O", "4a", 0.688, 0.688, 0], ["O", "8b", 0.0047, 0.2557, 0.1077]], "relaxed_in": "r²SCAN+U (U = 1.7 eV on Mn)", "starting_structure": "a measured one from the Crystallography Open Database"}, "ground_state": {"method": "r²SCAN+U", "program": "dft", "energy_above_hull_meV_per_atom": 0, "magnetic_order": "antiferromagnetic"}, "notes_on_the_results": {"notes": ["In the calculated order, spins are opposed in all of the Mn–Mn pairs at 2.88 Å and in all at 3.20 Å. The real crystal's pattern can be another.", "Spin–orbit coupling is added to the collinear state by second variation. In r²SCAN the spin moments within atomic spheres are Mn ±3.81, O2 ±0.06 μB. This calculation leaves out the U, so its moments and gap differ from the ground state's. Without spin–orbit coupling, and on a rough k-mesh, the gap is about 1.0 eV.", "The spins come out lying in the plane at right angles to c. Along c they cost 0.097 meV per magnetic atom more, so K = −0.331 MJ/m³. In our tests on insulators semilocal functionals have missed by as much as this K, so which direction is easiest is in some doubt.", "In meV per magnetic atom, the energy along a less that along c is made of −0.031 from spin–orbit coupling in second variation and −0.066 from the dipolar fields between the atoms (without a sample's shape). Half the change in each element's spin–orbit energy is Na +0.000, Mn −0.028, O −0.003. That splits what two elements cause together equally between them, and would add up to the first part if second order were exact.", "Orbital moments projected on orthogonalised (Löwdin) atomic orbitals are all under 0.002 μB.", "The dipolar part is summed over the spin density of the run without spin–orbit coupling. It leaves out each atom's field on itself, taking an atom to be all the points that lie nearest to it. With touching spheres as the atoms, it would be −0.072 meV per magnetic atom, in place of −0.066.", "In its projected form, r²SCAN sees the spin density only along the direction that is being tested, so a tilt of the spins away from that direction has no exchange field. Symmetry lets the spins cant when they lie along some of these directions. The projected form leaves out the energy of that canting, which can exceed the whole anisotropy, and reverse its sign. Second variation in the multicollinear form, which includes canting but can also give an ion a false anisotropy, above all one of spin ½, would make the whole energy along a less that along c −0.096 meV per magnetic atom, in place of −0.097.", "The finest k-mesh has 600 points, with a smearing of 0.05 eV. The directions are compared by their free energies at that smearing. The PAW data and the cutoff, of 594 eV, are the defaults of the DFT code.", "The remaining notes are on the crystal's structure and ground state.", "Learned potentials relaxed some other structures of this formula and put them higher, and DFT didn't calculate them, so one may still be lower.", "The lowest calculated mixture of competing phases rests on the fitted energy of Mn, with which that metal's compounds are usually off by 0.1 eV for each of its atoms, and seldom by over 0.3. Alloys and other metal-rich compounds of Mn are left out in r²SCAN+U, and one of them might lower the mixture."]}, "run_times": {"this_property": ["r²SCAN single point, 2 runs (28 atoms, spin-polarised): 20 s (32 k-points) and 36 s (75 k-points) on 8 vCPUs (Intel Xeon).", "NumPy and SciPy, dipolar sum over the spin density: 17 s on 8 vCPUs (Intel Xeon).", "r²SCAN single point with force-theorem magnetic anisotropy, continued from the converged state, 2 runs (28 atoms, 75 k-points, 600-point k-mesh for the non-self-consistent bands, spin-polarised): 8.0 to 11 min each on 8 vCPUs (Intel Xeon).", "Together these used 2.6 vCPU-hours."]}}